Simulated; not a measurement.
{"formula": "Pd5Au5In2", "space_group": "C2/m", "property": "Bader charges", "method": {"name": "r²SCAN, with Bader's analysis of the density", "program": "our DFT code", "known_error": "In our tests on over 100 crystals, our DFT code's and VASP's mean charges of an element differed by 0.01 e in the median, and by about 0.3 e at most, in perchlorates, where our DFT code's match a calculation with all the electrons."}, "notes": ["Sites are numbered by element in the order of the structure's list, and are given only where an element's atoms differ by 0.05 e or more.", "A Bader charge is not an oxidation state: in a salt it's usually smaller, and in an alloy it also counts how the atoms share the space.", "Our own script averages the atoms' charges, and gives any maximum of the density on a bond between two like atoms of a non-metal or metalloid to those atoms.", "Electrons between the atoms, as in an electride, count as an atom's unless the density has a maximum there.", "The values leave out spin–orbit coupling."], "values": {"mean_charges_e": {"Pd": -0.14, "Au": -0.23, "In": 0.93}, "charges_of_unlike_sites_e": {"Pd1": -0.18, "Pd2": -0.1, "Pd3": -0.16, "Au1": -0.26, "Au2": -0.23, "Au3": -0.21}, "mean_basin_volumes_Å3": {"Pd": 16.1, "Au": 18.1, "In": 14.6}}, "structure": {"cell": {"a": 12.392, "b": 3.988, "c": 9.166, "beta": 117.73}, "sites": [["Pd", "2a", 0, 0, 0], ["Pd", "4i", 0.0817, 0, 0.7503], ["Pd", "4i", 0.1657, 0, 0.4987], ["Au", "2d", 0, 0.5, 0.5], ["Au", "4i", 0.2511, 0, 0.2541], ["Au", "4i", 0.3335, 0, 0.0005], ["In", "4i", 0.4174, 0, 0.7438]], "relaxed_in": "r²SCAN", "starting_structure": "a calculated one from the Alexandria database"}, "ground_state": {"method": "r²SCAN", "program": "our DFT code", "energy_above_hull_meV_per_atom": 31, "magnetic_order": "none"}, "run_times": {"this_property": ["Our DFT code, r²SCAN single point with Bader charges (12 atoms, 432 k-points): 24 s on 16 vCPUs (AMD EPYC)."]}}